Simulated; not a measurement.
{"formula": "CsRb2AgF5", "space_group": "Immm", "property": "band gap", "method": {"name": "HSE06, without phonons or spin–orbit coupling", "program": "dft", "known_error": "We have no test on such magnets, and in our tests on 44 magnetic insulators of 3d metals HSE06 missed the measured gap by 0.7 eV on average."}, "notes": ["HSE06's band edges were sought on its k-mesh, at points where the ground state's bands lie at or near their edges, and where its own levels pointed to a narrower gap. So a place that symmetry doesn't fix is usually taken from those bands, and is only rough.", "Coordinates of k are in the reciprocal axes of the conventional cell.", "The remaining notes are on the crystal's structure and ground state.", "Without a U, r²SCAN can turn an insulating oxide or halide with moments into a metal.", "r²SCAN can give a metal moments that are too large, or that the real one lacks, and can choose the wrong order."], "caution": "Some of these results are doubtful; see the notes after them.", "structure": {"cell": {"a": 4.377, "b": 6.462, "c": 13.082}, "sites": [["Cs", "2a", 0, 0, 0], ["Rb", "4j", 0.5, 0, 0.2892], ["Ag", "2c", 0.5, 0.5, 0], ["F", "2d", 0.5, 0, 0.5], ["F", "8l", 0, 0.2348, 0.3752]], "relaxed_in": "r²SCAN", "starting_structure": "a calculated one from the Alexandria database"}, "values": {"band_gap_eV": 1.02, "gap_type": "direct", "valence_top_at": "near k = (0.5, 0.5, 0.5)", "conduction_bottom_at": "near k = (0.5, 0.5, 0.5)", "least_direct_gap_eV": 1.02, "sizes_of_the_largest_moments_within_atomic_spheres_μB": {"Ag": 0.63}}, "ground_state": {"method": "r²SCAN", "program": "dft", "energy_above_hull_meV_per_atom": 31, "band_gap_eV": 0.0, "magnetic_order": "ferromagnetic", "kind_of_order_is_decided_in_this_method": false}, "notes_on_the_results": {"notes": ["Both edges belong to the minority spin.", "The valence bands are as high at the zone-boundary point k = (0.5, 0.5, 0), to within 0.01 eV.", "HSE06's state is the lower of two that were found with the d or f orbitals filled differently, by 18 meV per atom.", "The structure was relaxed as a metal's, since r²SCAN leaves it no gap.", "The remaining notes are on the crystal's structure and ground state.", "The magnetic order is undecided, since the lowest states are too close to rank with confidence."]}, "run_times": {"this_property": ["HSE06 single point with band energies, 3 runs (9 atoms, 72 k-points, spin-polarised): from 47 s (bands at 6 k-points) to 1.8 min (bands at 14 k-points) on 16 vCPUs (Intel Xeon), summing to 3.5 min.", "PBEsol+U single point (9 atoms, 16 k-points, spin-polarised): 6 s on 4 vCPUs (Intel Xeon).", "PBEsol+U search for the lowest filling of the orbitals (9 atoms, 16 k-points, spin-polarised, light settings): 63 s on 4 vCPUs (Intel Xeon).", "PBEsol+U single point (9 atoms, 16 k-points, spin-polarised): 9 s on 4 vCPUs (Intel Xeon).", "Together these used 61 vCPU-minutes."]}}